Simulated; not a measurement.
{"formula": "RuB", "space_group": "I4_1md", "property": "relaxed structure and formation energy", "method": {"name": "r²SCAN", "program": "dft", "known_error": "On alloys and other crystals with few anions or none in our tests, it missed measured formation enthalpies by 0.05 eV per atom and volumes by 1.5% on average. Its competing phases and elements may have used any of our builds. Put on one zero, their energies agreed within 0.13 meV per atom in nine of ten, but about one magnetic run in fifty ended in another state."}, "notes": ["A learned potential took the relaxation's first steps, and DFT finished it. No distortion of lower symmetry was looked for, except any that an order of spins or orbitals brings, so the crystal may be unstable against one.", "The hull is built from a list of measured and predicted phases of these elements, in the same method. Most of those were relaxed by a learned potential and then loosely by DFT, which in a few left the potential's cell as it was.", "In our tests the cohesive energies of 22 transition metals missed by 0.4 eV per atom on average, and a compound carries its elements' errors in proportion.", "The states at the Fermi level are averaged over about 0.1 eV.", "The formation energy is relative to hcp Ru and α-rhombohedral B."], "structure": {"cell": {"a": 2.835, "c": 10.075}, "sites": [["Ru", "4a", 0, 0, 0], ["B", "4a", 0, 0, 0.418]], "relaxed_in": "r²SCAN", "before_relaxation": {"source": "a calculated one from the Alexandria database", "space_group": "I4_1md", "cell": {"a": 2.853, "c": 10.141}, "sites": [["Ru", "4a", 0, 0, 0], ["B", "4a", 0, 0, 0.4175]]}}, "values": {"formation_energy_eV_per_atom": -0.276, "energy_above_hull_meV_per_atom": 80, "cohesive_energy_eV_per_atom": 6.52, "band_gap_eV": 0.0, "states_at_fermi_level_per_eV_per_atom": 0.61, "unenhanced_sommerfeld_coefficient_mJ_per_K2_per_mol_of_atoms": 1.45, "density_g_per_cm3": 9.18, "volume_Å3_per_atom": 10.12, "magnetic_order": "none", "dimensions_of_bonding": 3, "is_polar": true, "nearest_neighbours_Å": {"Ru–B": 2.17}, "neighbours": {"Ru": "6 B (4 at 2.17 and 2 at 2.21 Å) and 8 Ru (4 at 2.83 and 4 at 2.89 Å) [RuB₆ trigonal prism]", "B": "6 Ru (4 at 2.17 and 2 at 2.21 Å)"}, "lowest_mixture_of_other_formulas": [{"formula": "Ru2B3", "space_group": "P6_3/mmc", "share_of_atoms": 0.833, "formation_energy_eV_per_atom": -0.357, "structure_is_from": "the Materials Project"}, {"formula": "Ru", "share_of_atoms": 0.167}], "energy_above_that_mixture_meV_per_atom": 22}, "notes_on_the_results": {"notes": ["The crystal lies 80 meV per atom above another structure of this formula, one built by analogy with a form of OsB, in space group P-6m2. That structure has a formation energy of −0.356 eV per atom and 10.1 Å³ per atom, and is listed with 2 atoms in its primitive cell. On its own mesh of k-points, that structure's gap is zero in r²SCAN.", "No lower state came from starting with parallel or opposed spins."]}, "run_times": {"relaxation_and_ground_state": ["The learned potential PET-MAD, first guess at the structure, which DFT may not use (4 atoms): 13 s on 4 vCPUs (AMD EPYC).", "r²SCAN single point, 10 runs: from 6 s (4 atoms, 800 k-points, light settings) to 19 s (8 atoms, 400 k-points, spin-polarised, light settings) on 4 vCPUs (AMD EPYC), summing to 1.9 min.", "r²SCAN relaxation (4 atoms, 972 k-points, 6 steps): 11 s on 4 vCPUs (AMD EPYC).", "r²SCAN relaxation (4 atoms, 6,561 k-points, 6 steps): 13 s on 16 vCPUs (AMD EPYC).", "r²SCAN single point with band energies (4 atoms, 1,125 k-points, bands at 544 k-points): 11 s on 4 vCPUs (AMD EPYC).", "Together these used 14 vCPU-minutes."]}}